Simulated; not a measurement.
{"formula": "MnPdVSe4", "space_group": "Cm", "property": "relaxed structure and formation energy", "method": {"name": "r²SCAN", "program": "dft", "known_error": "On magnetic metals in our tests, it missed measured formation enthalpies by 0.08 eV per atom and volumes by 2% on average. Its competing phases and elements may have used any of our builds. Put on one zero, their energies agreed within 0.13 meV per atom in nine of ten, but about one magnetic run in fifty ended in another state."}, "notes": ["A learned potential took the relaxation's first steps, and DFT finished it. No distortion of lower symmetry was looked for, except any that an order of spins or orbitals brings, so the crystal may be unstable against one.", "The hull is built from a list of measured and predicted phases of these elements, in the same method. Most of those were relaxed by a learned potential and then loosely by DFT, which in a few left the potential's cell as it was.", "In our tests the cohesive energies of 22 transition metals missed by 0.4 eV per atom on average, and a compound carries its elements' errors in proportion.", "The states at the Fermi level are averaged over about 0.1 eV.", "A label such as Se1 counts that element's sites, in the structure's order.", "Our list of phases has no other structure of this formula, so none was compared.", "Without a U, r²SCAN can turn an insulating sulfide or selenide with moments into a metal, as r²SCAN did GaV₄S₈ in our tests, though most such metals had no gap in HSE06 either.", "r²SCAN can give a metal moments that are too large, or that the real one lacks, and can choose the wrong order."], "caution": "Some of these results are doubtful; see the notes after them.", "structure": {"cell": {"a": 13.267, "b": 3.758, "c": 6.376, "beta": 116.51}, "sites": [["Mn", "2a", 0, 0, 0], ["Pd", "2a", 0.2583, 0, 0.2741], ["V", "2a", 0.7353, 0, 0.7084], ["Se", "2a", 0.1218, 0, 0.4573], ["Se", "2a", 0.3612, 0, 0.0168], ["Se", "2a", 0.6327, 0, 0.971], ["Se", "2a", 0.8763, 0, 0.5475]], "relaxed_in": "r²SCAN", "before_relaxation": {"source": "a calculated one from the Open Quantum Materials Database", "space_group": "Cm", "cell": {"a": 13.134, "b": 3.618, "c": 6.37, "beta": 116.96}, "sites": [["Mn", "2a", 0, 0, 0], ["Pd", "2a", 0.2536, 0, 0.3062], ["V", "2a", 0.7393, 0, 0.6771], ["Se", "2a", 0.1024, 0, 0.4529], ["Se", "2a", 0.3518, 0, 0.0045], ["Se", "2a", 0.6263, 0, 0.9608], ["Se", "2a", 0.8912, 0, 0.566]]}}, "values": {"formation_energy_eV_per_atom": -0.681, "energy_above_hull_meV_per_atom": 75, "cohesive_energy_eV_per_atom": 3.84, "band_gap_eV": 0.0, "states_at_fermi_level_per_eV_per_atom": 0.5, "unenhanced_sommerfeld_coefficient_mJ_per_K2_per_mol_of_atoms": 1.17, "density_g_per_cm3": 6.17, "volume_Å3_per_atom": 20.32, "magnetic_order": "antiferromagnetic", "kind_of_order_is_decided_in_this_method": false, "net_moment_μB_per_formula_unit": 0.0, "dimensions_of_bonding": 3, "is_polar": true, "nearest_neighbours_Å": {"V–Se": 2.49, "Pd–Se": 2.56, "Mn–Se": 2.61}, "neighbours": {"Mn": "6 Se at 2.61 to 2.67 Å, 1 Pd at 3.07 Å and 1 V at 3.16 Å [MnSe₆ octahedron, angles 87 to 93°]", "Pd": "6 Se (2 at 2.56, 2 at 2.57 and 2 at 2.68 Å) and 1 Mn at 3.07 Å [PdSe₆ octahedron, angles 83 to 96°]", "V": "6 Se at 2.49 to 2.69 Å and 1 Mn at 3.16 Å [VSe₆ octahedron, angles 82 to 98°]", "Se1": "2 V at 2.49 Å, 1 Pd at 2.56 Å and 1 Mn at 2.63 Å", "Se2": "1 Pd at 2.56 Å, 2 Mn at 2.67 Å and 2 V at 2.69 Å", "Se3": "1 V at 2.59 Å, 2 Mn at 2.64 Å and 2 Pd at 2.68 Å", "Se4": "1 V at 2.50 Å, 2 Pd at 2.57 Å and 1 Mn at 2.61 Å"}, "shortest_distances_of_other_pairs_Å": {"Pd–V": 3.47, "Mn–Mn": 3.76, "Pd–Pd": 3.76, "V–V": 3.76}, "lowest_mixture_of_other_formulas": [{"formula": "V5Se8", "space_group": "C2/m", "share_of_atoms": 0.371, "formation_energy_eV_per_atom": -0.98, "structure_is_from": "the Materials Project"}, {"formula": "MnSe", "space_group": "F-43m", "share_of_atoms": 0.286, "formation_energy_eV_per_atom": -0.94, "structure_is_from": "the Materials Project"}, {"formula": "PdSe", "space_group": "P4_2/m", "share_of_atoms": 0.171, "formation_energy_eV_per_atom": -0.389, "structure_is_from": "the Materials Project"}, {"formula": "PdSe2", "space_group": "Pbca", "share_of_atoms": 0.171, "formation_energy_eV_per_atom": -0.325, "structure_is_from": "the Materials Project"}], "energy_above_that_mixture_meV_per_atom": 75}, "notes_on_the_results": {"notes": ["Through its 6 Se, Mn shares faces with 1 Pd and 1 V, edges with 2 Mn, and corners with 6 Pd and 6 V. Through its 6 Se, Pd shares a face with 1 Mn, edges with 2 Pd and 4 V, and corners with 6 Mn. Through its 6 Se, V shares a face with 1 Mn, edges with 4 Pd and 2 V, and corners with 6 Mn.", "The formation energy is relative to antiferromagnetic δ-Mn (lower in r²SCAN than its usual form), fcc Pd (ferromagnetic in r²SCAN, unlike the real metal; the moments lower that metal by about 10 meV per Pd atom), bcc V and trigonal Se.", "The MnSe in the mixture lies 40 meV per atom below its usual form, which is in space group Fm-3m (COD 1541251).", "The magnetic order is undecided, since the lowest states are too close to rank with confidence."]}, "run_times": {"relaxation_and_ground_state": ["The learned potential PET-OMat, first guess at the structure, which DFT may not use (7 atoms): 16 s on 4 vCPUs (AMD EPYC).", "r²SCAN single point (7 atoms, 64 k-points, spin-polarised): 21 s on 4 vCPUs (AMD EPYC).", "r²SCAN single point, 22 runs (spin-polarised): from 13 s (7 atoms, 384 k-points, light settings) to 64 s (14 atoms, 200 k-points, light settings) on 16 vCPUs, summing to 10 min.", "r²SCAN relaxation, 5 runs (spin-polarised): from 27 s (7 atoms, 288 k-points, 7 steps) to 3.4 min (28 atoms, 84 k-points, 11 steps) on 16 vCPUs, summing to 6.9 min.", "r²SCAN single point with band energies (14 atoms, 384 k-points, bands at 225 k-points, spin-polarised): 1.9 min on 16 vCPUs (Intel Xeon).", "Together these used 5.2 vCPU-hours."]}}